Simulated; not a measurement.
{"series": "cyclo[C(CH2CH3)CH2CH2CH2CH2]* → cyclo[C(CH2CH3)CH2CH2CH2CH]* + H*, on the clean faces of conductors", "what_changes": "the face", "about": "These values are gathered from the members' own records, and the series may have further members that aren't given here. A pair of members is compared in the methods that have both. The methods disagree on it if two put it in opposite orders, each by more than any stated margin, and it's otherwise too close to tell if one is within that margin. Signs are counted likewise. A percentage is null where the mean size is within the margin. Agreement between methods doesn't show that they're right.", "quantities": [{"quantity": "the reaction's energy, in eV", "methods_and_checks": ["Plane-wave PAW DFT. rev-vdW-DF2 made the structures and vibrations, from starts that learned potentials proposed, and r²SCAN+rVV10, optB88-vdW and RPBE are single points on those structures. optB88-vdW is close kin to rev-vdW-DF2, so their agreement shows little, and RPBE has no dispersion, so it binds large fragments too weakly. A star marks what is adsorbed. Each fragment is alone in its cell on a clean face, where a film that grows is crowded and rough. Energies are electronic, with no zero-point energy unless they say so. Against 9 binding energies of H, O and small molecules on Ru, Rh and Ir, derived from measurements, the mean absolute error was 0.33 eV (29% of the mean size) in rev-vdW-DF2, 0.49 (43%) in r²SCAN+rVV10, 0.33 (29%) in optB88-vdW and 0.29 (25%) in RPBE. In rev-vdW-DF2, all of them were too strong. RPBE's error is mostly that of NH₃ and two alkanes, which it binds too weakly or not at all. In rev-vdW-DF2, 7 differences between them of over 0.2 eV (0.61 on average) were 25% off, and 100% had the right sign. So rev-vdW-DF2 missed our pass mark (0.2 eV and 25%, with differences under 50% off and 85% right in sign). Trends between faces are barely tested. No measured case had a halogen, a precursor or a large ligand, or was on Mo or a compound."], "members": [{"member": "Co(0001)", "rev-vdW-DF2": -0.81, "r²SCAN+rVV10": -0.95, "optB88-vdW": -0.66, "RPBE": -0.45}, {"member": "CoAl(110)", "rev-vdW-DF2": -0.97, "r²SCAN+rVV10": -1.11, "optB88-vdW": -0.82, "RPBE": -0.8}, {"member": "CoSi₂(110)", "rev-vdW-DF2": -0.18, "r²SCAN+rVV10": -0.34, "optB88-vdW": -0.17, "RPBE": -0.05}, {"member": "CoSi₂(111)", "rev-vdW-DF2": 0.32, "r²SCAN+rVV10": 0.33, "optB88-vdW": 0.31, "RPBE": 0.13}, {"member": "CsCl-type RuSi(110)", "rev-vdW-DF2": -0.1, "r²SCAN+rVV10": -0.12, "optB88-vdW": 0.08, "RPBE": 0.03}, {"member": "Ir(100)", "rev-vdW-DF2": -0.77, "r²SCAN+rVV10": -0.87, "optB88-vdW": -0.7, "RPBE": -0.67}, {"member": "Ir(111)", "rev-vdW-DF2": -0.5, "r²SCAN+rVV10": -0.59, "optB88-vdW": -0.44}, {"member": "Ir(211)", "rev-vdW-DF2": -1.03, "r²SCAN+rVV10": -1.18, "optB88-vdW": -0.93, "RPBE": -0.97}, {"member": "IrAl(110)", "rev-vdW-DF2": -0.79, "r²SCAN+rVV10": -0.93, "optB88-vdW": -0.69, "RPBE": -0.69}, {"member": "IrSi(011)", "rev-vdW-DF2": 0.32, "r²SCAN+rVV10": 0.23, "optB88-vdW": 0.38, "RPBE": 0.38}, {"member": "Mo(110)", "rev-vdW-DF2": -0.83, "r²SCAN+rVV10": -0.91, "optB88-vdW": -0.79, "RPBE": -0.67}, {"member": "Ni(111)", "rev-vdW-DF2": -0.63, "r²SCAN+rVV10": -0.75, "optB88-vdW": -0.49, "RPBE": -0.24}, {"member": "NiAl(100)", "rev-vdW-DF2": -0.58, "r²SCAN+rVV10": -0.6, "optB88-vdW": -0.63, "RPBE": -0.37}, {"member": "NiAl(110)", "rev-vdW-DF2": -0.4, "r²SCAN+rVV10": -0.53, "optB88-vdW": -0.34, "RPBE": -0.49}, {"member": "NiSi(010)", "rev-vdW-DF2": -0.6, "r²SCAN+rVV10": -0.81, "optB88-vdW": -0.57, "RPBE": -0.4}, {"member": "NiSi(111)", "rev-vdW-DF2": -0.37, "r²SCAN+rVV10": -0.5, "optB88-vdW": -0.37, "RPBE": -0.22}, {"member": "NiSi₂(111)", "rev-vdW-DF2": 0.34, "optB88-vdW": 0.31, "RPBE": 0.48}, {"member": "Ni₂Al₃(10-11)", "rev-vdW-DF2": -0.36, "r²SCAN+rVV10": -0.34, "optB88-vdW": -0.42, "RPBE": -0.24}, {"member": "Rh(100)", "rev-vdW-DF2": -0.59, "r²SCAN+rVV10": -0.73, "optB88-vdW": -0.53, "RPBE": -0.32}, {"member": "Rh(111)", "rev-vdW-DF2": -0.52, "r²SCAN+rVV10": -0.66, "optB88-vdW": -0.42, "RPBE": -0.24}, {"member": "Rh(211)", "rev-vdW-DF2": -0.7, "r²SCAN+rVV10": -0.75, "optB88-vdW": -0.68, "RPBE": -0.65}, {"member": "Ru(0001)", "rev-vdW-DF2": -0.8, "r²SCAN+rVV10": -0.9, "optB88-vdW": -0.65, "RPBE": -0.7}, {"member": "Ru(10-11)", "rev-vdW-DF2": -0.76, "r²SCAN+rVV10": -0.86, "optB88-vdW": -0.7, "RPBE": -0.5}, {"member": "Ru(10-15)", "rev-vdW-DF2": -0.78, "r²SCAN+rVV10": -0.89, "optB88-vdW": -0.71, "RPBE": -0.67}, {"member": "RuAl(100)", "rev-vdW-DF2": 0.19, "r²SCAN+rVV10": 0.45, "optB88-vdW": 0.11}, {"member": "RuAl(110)", "rev-vdW-DF2": -0.71, "r²SCAN+rVV10": -0.76, "optB88-vdW": -0.68, "RPBE": -0.51}, {"member": "δ-Ni₂Si(100)", "rev-vdW-DF2": -0.41, "r²SCAN+rVV10": -0.39, "optB88-vdW": -0.42, "RPBE": -0.41}]}, {"quantity": "the barrier, as the rise from the reactants to the highest of them, the top and the products, in eV", "methods_and_checks": ["Plane-wave PAW DFT. rev-vdW-DF2 made the structures and vibrations, from starts that learned potentials proposed, and r²SCAN+rVV10, optB88-vdW and RPBE are single points on those structures. optB88-vdW is close kin to rev-vdW-DF2, so their agreement shows little, and RPBE has no dispersion, so it binds large fragments too weakly. A star marks what is adsorbed. Each fragment is alone in its cell on a clean face, where a film that grows is crowded and rough. Energies are electronic, with no zero-point energy unless they say so. Against 15 barriers of small molecules on Ru, Rh, Ir and NiAl, derived from measurements (three are those of functionals that match molecular beams, one of them RPBE), the mean absolute error was 0.41 eV (46% of the mean size) in rev-vdW-DF2, 0.50 (55%) in r²SCAN+rVV10, 0.35 (39%) in optB88-vdW and 0.16 (18%) in RPBE. On average rev-vdW-DF2 put the 7 from the gas 0.56 eV (77%) too low, the 5 splittings on the surface 0.29 eV (31%) too low and the 3 recombinations 0.28 eV (22%) too high. In rev-vdW-DF2, 29 differences between them of over 0.2 eV (0.87 on average) were 58% off, and 86% had the right sign. So rev-vdW-DF2 missed our pass mark (0.2 eV and 25%, with differences under 50% off and 85% right in sign). RPBE met it. Trends between faces are barely tested. No measured case had a halogen, a precursor or a large ligand, or was on Mo or a silicide."], "members": [{"member": "Co(0001)", "r²SCAN+rVV10": 0.1, "optB88-vdW": 0.35, "RPBE": 0.46}, {"member": "CoAl(110)", "note": "On the lowest proposed path DFT found no saddle, and its start relaxed straight to the products.", "rev-vdW-DF2": 0.01, "r²SCAN+rVV10": 0.0, "optB88-vdW": 0.13, "RPBE": 0.15}, {"member": "CoSi₂(110)", "rev-vdW-DF2": 0.61, "r²SCAN+rVV10": 0.57, "optB88-vdW": 0.71, "RPBE": 0.52}, {"member": "CoSi₂(111)", "rev-vdW-DF2": 1.05, "r²SCAN+rVV10": 1.07, "optB88-vdW": 1.13, "RPBE": 1.06}, {"member": "CsCl-type RuSi(110)", "rev-vdW-DF2": 0.3, "r²SCAN+rVV10": 0.35, "optB88-vdW": 0.41, "RPBE": 0.12}, {"member": "Ir(100)", "rev-vdW-DF2": 0.2, "r²SCAN+rVV10": 0.17, "optB88-vdW": 0.26, "RPBE": 0.25}, {"member": "Ir(111)", "rev-vdW-DF2": 0.33, "r²SCAN+rVV10": 0.27, "optB88-vdW": 0.42, "RPBE": 0.56}, {"member": "Ir(211)", "rev-vdW-DF2": 0.0, "r²SCAN+rVV10": 0.0, "optB88-vdW": 0.06, "RPBE": 0.01}, {"member": "IrAl(110)", "rev-vdW-DF2": 0.49, "r²SCAN+rVV10": 0.46, "optB88-vdW": 0.59, "RPBE": 0.56}, {"member": "IrSi(011)", "rev-vdW-DF2": 0.97, "r²SCAN+rVV10": 1.0, "optB88-vdW": 1.03, "RPBE": 1.01}, {"member": "Mo(110)", "rev-vdW-DF2": 0.15, "r²SCAN+rVV10": 0.16, "optB88-vdW": 0.17, "RPBE": 0.25}, {"member": "Ni(111)", "r²SCAN+rVV10": 0.33, "optB88-vdW": 0.4, "RPBE": 0.61}, {"member": "NiAl(100)", "rev-vdW-DF2": 0.99, "r²SCAN+rVV10": 1.08, "optB88-vdW": 0.98, "RPBE": 1.01}, {"member": "NiAl(110)", "rev-vdW-DF2": 0.28, "r²SCAN+rVV10": 0.25, "optB88-vdW": 0.36}, {"member": "NiSi(010)", "rev-vdW-DF2": 1.07, "r²SCAN+rVV10": 1.11, "optB88-vdW": 1.15, "RPBE": 1.18}, {"member": "NiSi(111)", "rev-vdW-DF2": 1.28, "r²SCAN+rVV10": 1.28, "optB88-vdW": 1.38, "RPBE": 1.46}, {"member": "NiSi₂(111)", "rev-vdW-DF2": 1.47, "r²SCAN+rVV10": 1.56, "optB88-vdW": 1.47, "RPBE": 1.46}, {"member": "Ni₂Al₃(10-11)", "rev-vdW-DF2": 1.07, "r²SCAN+rVV10": 1.17, "optB88-vdW": 1.06, "RPBE": 1.05}, {"member": "Rh(100)", "rev-vdW-DF2": 0.08, "r²SCAN+rVV10": 0.05, "optB88-vdW": 0.13, "RPBE": 0.1}, {"member": "Rh(111)", "r²SCAN+rVV10": 0.19, "optB88-vdW": 0.24, "RPBE": 0.22}, {"member": "Rh(211)", "rev-vdW-DF2": 0.05, "r²SCAN+rVV10": 0.05, "optB88-vdW": 0.07, "RPBE": 0.06}, {"member": "Ru(0001)", "note": "The saddle's mode hardly changes the reacting C–H distance, so it's mainly another motion, such as a turn, a slide or an approach to the slab.", "optB88-vdW": 0.22, "RPBE": 0.13}, {"member": "Ru(10-11)", "rev-vdW-DF2": 0.01, "r²SCAN+rVV10": 0.0, "optB88-vdW": 0.05, "RPBE": 0.1}, {"member": "Ru(10-15)", "rev-vdW-DF2": 0.04, "r²SCAN+rVV10": 0.05, "optB88-vdW": 0.07, "RPBE": 0.08}, {"member": "RuAl(100)", "rev-vdW-DF2": 1.09, "r²SCAN+rVV10": 1.2, "optB88-vdW": 1.08, "RPBE": 1.08}, {"member": "RuAl(110)", "rev-vdW-DF2": 0.01, "r²SCAN+rVV10": 0.01, "optB88-vdW": 0.02, "RPBE": 0.03}, {"member": "δ-Ni₂Si(100)", "rev-vdW-DF2": 0.02, "r²SCAN+rVV10": 0.01, "optB88-vdW": 0.05, "RPBE": 0.05}]}]}